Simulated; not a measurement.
{"material": "amorphous Sn₀.₆La₀.₄O₁.₈ on 4H-SiC", "family": "amorphous insulators on GaN and silicon carbide", "design": {"channel": "4H-SiC", "host": "Sn", "guest": "La", "share": 0.4, "nitrogen": 0}, "what": "one periodic stack of amorphous Sn₀.₆La₀.₄O₁.₈ and 4H-SiC(0001), with two interfaces", "formula": "La14Sn21C120H24O75Si120", "method": "Quenched from the melt with the learned potential PET-MAD, and partly relaxed in r²SCAN with the channel's inner planes held. The barriers use this stack's line-up, HSE06 edges for the channel, and dielectric-dependent PBE0 edges for the vibrating glass. The channel is two mirrored halves, whose backs are capped with hydrogen and face each other across a gap.", "check_against_measurements": {"summary": "Barriers for holes were compared with 18 photoemission values from three groups, mostly of simple oxides on GaN. A change of insulator within one group's values was 0.63 eV off, against 1.03 eV for predicting no change, but among the metal oxides alone it was hardly better than predicting no change. Barriers for electrons failed the same check (1.6 eV off, no better than no change), and oxynitrides, the interface's own dipole and the other properties are unchecked.", "properties": {"barrier for holes": {"bar": "missed, with an error in a change of 0.63 eV, where 0.5 was allowed and predicting no change gives 1.03", "least_change_taken_as_resolved": "0.65 eV"}}, "failed": {"barrier for electrons": "an error in a change of 1.63 eV, against a bar of 0.50 and 1.60 for predicting no change"}}, "known_limit": "Against 12 measured cases on GaN and SiC, ten of this method's conduction edges were within about 0.8 eV, as often high as low. MgO's was about 3 eV too low, and that of an oxide of Al and Ti 1.5 eV too high. So a change in the barrier for electrons between insulators was no better than predicting none.", "caveats": ["By our own rule, a cell is partly crystallised if its cations' strongest Bragg peak is over half a perfect crystal's. Glassy ones have 0.15 to 0.4 of it, and some lie between.", "The hybrid's gaps of these glasses can miss those of real films by about 2 eV either way. Silica's is 9.9 eV against a measured 8.9 (Afanas'ev and Stesmans, 2000), and MgO's barriers on GaN are 2.3 eV for holes and 0.1 for electrons, against a measured 1.2 and 2.8 (Supardan and colleagues, 2019)."], "quench_ps": 13.8, "partly_crystallised": false, "strongest_bragg_peak_of_the_cations": 0.295, "barriers_ev": {"electrons": -0.617, "holes": 1.509}, "r2scan_gap_at_one_k_point_ev": 0.005, "largest_force_left_ev_angstrom": 0.084, "structure_from_learned_potential": {"lattice_angstrom": [[9.228, 5.328, 0.0], [-9.228, 5.328, 0.0], [0.0, 0.0, 45.552]], "sites_fractional": [["Si", 0.9989, 0.5005, 0.6025], ["Si", 0.1648, 0.8333, 0.6019], ["Si", 0.9983, 0.9979, 0.6018], ["Si", 0.1633, 0.3325, 0.6003], ["Si", 0.3319, 0.6669, 0.6025], ["Si", 0.33, 0.1655, 0.6007], ["Si", 0.4975, 0.501, 0.6017], ["Si", 0.6644, 0.8372, 0.6048], ["Si", 0.4964, 0.0005, 0.6023], ["Si", 0.6648, 0.334, 0.6014], ["Si", 0.8299, 0.6674, 0.6029], ["Si", 0.8312, 0.1691, 0.6013], ["C", 0.1648, 0.6659, 0.588], ["C", 0.3315, 0.0008, 0.5874], ["C", 0.1651, 0.1657, 0.587], ["C", 0.3321, 0.4998, 0.5874], ["C", 0.4989, 0.8354, 0.5884], ["C", 0.4984, 0.334, 0.5877], ["C", 0.6639, 0.6688, 0.5888], ["C", 0.8313, 0.0012, 0.5883], ["C", 0.6637, 0.1676, 0.5876], ["C", 0.8311, 0.5007, 0.5881], ["C", 0.9966, 0.8307, 0.5876], ["C", 0.9979, 0.3343, 0.5872], ["Si", 0.1662, 0.6663, 0.5469], ["Si", 0.333, 0.9999, 0.5465], ["Si", 0.1663, 0.1661, 0.5462], ["Si", 0.3334, 0.5003, 0.5465], ["Si", 0.5002, 0.8339, 0.5472], ["Si", 0.4999, 0.3336, 0.5464], ["Si", 0.6662, 0.6676, 0.5472], ["Si", 0.8324, 0.9997, 0.5471], ["Si", 0.666, 0.1666, 0.5465], ["Si", 0.8331, 0.5004, 0.5468], ["Si", 0.999, 0.8324, 0.5467], ["Si", 0.9996, 0.3337, 0.5464], ["C", 0.1667, 0.5, 0.5326], ["C", 0.3333, 0.8333, 0.5326], ["C", 0.1667, 1.0, 0.5326], ["C", 0.3333, 0.3333, 0.5326], ["C", 0.5, 0.6667, 0.5326], ["C", 0.5, 0.1667, 0.5326], ["C", 0.6667, 0.5, 0.5326], ["C", 0.8333, 0.8333, 0.5326], ["C", 0.6667, 1.0, 0.5326], ["C", 0.8333, 0.3333, 0.5326], ["C", 0.0, 0.6667, 0.5326], ["C", 0.0, 0.1667, 0.5326], ["Si", 0.1667, 0.5, 0.4911], ["Si", 0.3333, 0.8333, 0.4911], ["Si", 0.1667, 1.0, 0.4911], ["Si", 0.3333, 0.3333, 0.4911], ["Si", 0.5, 0.6667, 0.4911], ["Si", 0.5, 0.1667, 0.4911], ["Si", 0.6667, 0.5, 0.4911], ["Si", 0.8333, 0.8333, 0.4911], ["Si", 0.6667, 1.0, 0.4911], ["Si", 0.8333, 0.3333, 0.4911], ["Si", 0.0, 0.6667, 0.4911], ["Si", 0.0, 0.1667, 0.4911], ["C", 0.1667, 0.6667, 0.4772], ["C", 0.3333, 0.0, 0.4772], ["C", 0.1667, 0.1667, 0.4772], ["C", 0.3333, 0.5, 0.4772], ["C", 0.5, 0.8333, 0.4772], ["C", 0.5, 0.3333, 0.4772], ["C", 0.6667, 0.6667, 0.4772], ["C", 0.8333, 0.0, 0.4772], ["C", 0.6667, 0.1667, 0.4772], ["C", 0.8333, 0.5, 0.4772], ["C", 0.0, 0.8333, 0.4772], ["C", 0.0, 0.3333, 0.4772], ["Si", 0.1667, 0.6667, 0.4358], ["Si", 0.3333, 0.0, 0.4358], ["Si", 0.1667, 0.1667, 0.4358], ["Si", 0.3333, 0.5, 0.4358], ["Si", 0.5, 0.8333, 0.4358], ["Si", 0.5, 0.3333, 0.4358], ["Si", 0.6667, 0.6667, 0.4358], ["Si", 0.8333, 0.0, 0.4358], ["Si", 0.6667, 0.1667, 0.4358], ["Si", 0.8333, 0.5, 0.4358], ["Si", 0.0, 0.8333, 0.4358], ["Si", 0.0, 0.3333, 0.4358], ["C", 1.0, 0.5, 0.4221], ["C", 0.1667, 0.8333, 0.4221], ["C", 0.0, 0.0, 0.4221], ["C", 0.1667, 0.3333, 0.4221], ["C", 0.3333, 0.6667, 0.4221], ["C", 0.3333, 0.1667, 0.4221], ["C", 0.5, 0.5, 0.4221], ["C", 0.6667, 0.8333, 0.4221], ["C", 0.5, 1.0, 0.4221], ["C", 0.6667, 0.3333, 0.4221], ["C", 0.8333, 0.6667, 0.4221], ["C", 0.8333, 0.1667, 0.4221], ["Si", 1.0, 0.5, 0.3805], ["Si", 0.1667, 0.8333, 0.3805], ["Si", 0.0, 0.0, 0.3805], ["Si", 0.1667, 0.3333, 0.3805], ["Si", 0.3333, 0.6667, 0.3805], ["Si", 0.3333, 0.1667, 0.3805], ["Si", 0.5, 0.5, 0.3805], ["Si", 0.6667, 0.8333, 0.3805], ["Si", 0.5, 1.0, 0.3805], ["Si", 0.6667, 0.3333, 0.3805], ["Si", 0.8333, 0.6667, 0.3805], ["Si", 0.8333, 0.1667, 0.3805], ["C", 0.1667, 0.6667, 0.3667], ["C", 0.3333, 0.0, 0.3667], ["C", 0.1667, 0.1667, 0.3667], ["C", 0.3333, 0.5, 0.3667], ["C", 0.5, 0.8333, 0.3667], ["C", 0.5, 0.3333, 0.3667], ["C", 0.6667, 0.6667, 0.3667], ["C", 0.8333, 0.0, 0.3667], ["C", 0.6667, 0.1667, 0.3667], ["C", 0.8333, 0.5, 0.3667], ["C", 0.0, 0.8333, 0.3667], ["C", 0.0, 0.3333, 0.3667], ["H", 0.1667, 0.6667, 0.3432], ["H", 0.3333, 0.0, 0.3432], ["H", 0.1667, 0.1667, 0.3432], ["H", 0.3333, 0.5, 0.3432], ["H", 0.5, 0.8333, 0.3432], ["H", 0.5, 0.3333, 0.3432], ["H", 0.6667, 0.6667, 0.3432], ["H", 0.8333, 0.0, 0.3432], ["H", 0.6667, 0.1667, 0.3432], ["H", 0.8333, 0.5, 0.3432], ["H", 0.0, 0.8333, 0.3432], ["H", 0.0, 0.3333, 0.3432], ["Si", 0.9989, 0.4989, 0.9997], ["Si", 0.168, 0.8409, 0.0001], ["Si", 0.995, 0.9956, 0.9998], ["Si", 0.1637, 0.3314, 0.9996], ["Si", 0.3308, 0.6654, 0.999], ["Si", 0.3385, 0.1692, 0.9989], ["Si", 0.5001, 0.5017, 0.9993], ["Si", 0.6656, 0.8321, 0.9993], ["Si", 0.5, 0.0022, 0.9994], ["Si", 0.6684, 0.3346, 0.9994], ["Si", 0.8397, 0.6663, 0.0005], ["Si", 0.8278, 0.1594, 0.9998], ["C", 0.1661, 0.6688, 0.0131], ["C", 0.3366, 0.0036, 0.0141], ["C", 0.1673, 0.1653, 0.0126], ["C", 0.3319, 0.4994, 0.0135], ["C", 0.4986, 0.8334, 0.0128], ["C", 0.502, 0.336, 0.0134], ["C", 0.6685, 0.6669, 0.013], ["C", 0.83, 0.997, 0.0144], ["C", 0.6657, 0.1666, 0.0138], ["C", 0.8335, 0.4979, 0.0143], ["C", 0.0006, 0.8341, 0.015], ["C", 0.9965, 0.3295, 0.0133], ["Si", 0.1665, 0.6671, 0.0547], ["Si", 0.3341, 0.0008, 0.0551], ["Si", 0.167, 0.1663, 0.0545], ["Si", 0.333, 0.4998, 0.0549], ["Si", 0.4997, 0.8335, 0.0547], ["Si", 0.5003, 0.3338, 0.0548], ["Si", 0.6671, 0.6669, 0.0548], ["Si", 0.8326, 0.9993, 0.0553], ["Si", 0.6665, 0.1667, 0.0551], ["Si", 0.8333, 0.4994, 0.0553], ["Si", 0.0001, 0.8335, 0.0555], ["Si", 0.9991, 0.3325, 0.0549], ["C", 0.1667, 0.5, 0.069], ["C", 0.3333, 0.8333, 0.069], ["C", 0.1667, 1.0, 0.069], ["C", 0.3333, 0.3333, 0.069], ["C", 0.5, 0.6667, 0.069], ["C", 0.5, 0.1667, 0.069], ["C", 0.6667, 0.5, 0.069], ["C", 0.8333, 0.8333, 0.069], ["C", 0.6667, 1.0, 0.069], ["C", 0.8333, 0.3333, 0.069], ["C", 0.0, 0.6667, 0.069], ["C", 0.0, 0.1667, 0.069], ["Si", 0.1667, 0.5, 0.1105], ["Si", 0.3333, 0.8333, 0.1105], ["Si", 0.1667, 1.0, 0.1105], ["Si", 0.3333, 0.3333, 0.1105], ["Si", 0.5, 0.6667, 0.1105], ["Si", 0.5, 0.1667, 0.1105], ["Si", 0.6667, 0.5, 0.1105], ["Si", 0.8333, 0.8333, 0.1105], ["Si", 0.6667, 1.0, 0.1105], ["Si", 0.8333, 0.3333, 0.1105], ["Si", 0.0, 0.6667, 0.1105], ["Si", 0.0, 0.1667, 0.1105], ["C", 0.1667, 0.6667, 0.1244], ["C", 0.3333, 0.0, 0.1244], ["C", 0.1667, 0.1667, 0.1244], ["C", 0.3333, 0.5, 0.1244], ["C", 0.5, 0.8333, 0.1244], ["C", 0.5, 0.3333, 0.1244], ["C", 0.6667, 0.6667, 0.1244], ["C", 0.8333, 0.0, 0.1244], ["C", 0.6667, 0.1667, 0.1244], ["C", 0.8333, 0.5, 0.1244], ["C", 0.0, 0.8333, 0.1244], ["C", 0.0, 0.3333, 0.1244], ["Si", 0.1667, 0.6667, 0.1658], ["Si", 0.3333, 0.0, 0.1658], ["Si", 0.1667, 0.1667, 0.1658], ["Si", 0.3333, 0.5, 0.1658], ["Si", 0.5, 0.8333, 0.1658], ["Si", 0.5, 0.3333, 0.1658], ["Si", 0.6667, 0.6667, 0.1658], ["Si", 0.8333, 0.0, 0.1658], ["Si", 0.6667, 0.1667, 0.1658], ["Si", 0.8333, 0.5, 0.1658], ["Si", 0.0, 0.8333, 0.1658], ["Si", 0.0, 0.3333, 0.1658], ["C", 1.0, 0.5, 0.1795], ["C", 0.1667, 0.8333, 0.1795], ["C", 0.0, 0.0, 0.1795], ["C", 0.1667, 0.3333, 0.1795], ["C", 0.3333, 0.6667, 0.1795], ["C", 0.3333, 0.1667, 0.1795], ["C", 0.5, 0.5, 0.1795], ["C", 0.6667, 0.8333, 0.1795], ["C", 0.5, 1.0, 0.1795], ["C", 0.6667, 0.3333, 0.1795], ["C", 0.8333, 0.6667, 0.1795], ["C", 0.8333, 0.1667, 0.1795], ["Si", 1.0, 0.5, 0.2211], ["Si", 0.1667, 0.8333, 0.2211], ["Si", 0.0, 0.0, 0.2211], ["Si", 0.1667, 0.3333, 0.2211], ["Si", 0.3333, 0.6667, 0.2211], ["Si", 0.3333, 0.1667, 0.2211], ["Si", 0.5, 0.5, 0.2211], ["Si", 0.6667, 0.8333, 0.2211], ["Si", 0.5, 1.0, 0.2211], ["Si", 0.6667, 0.3333, 0.2211], ["Si", 0.8333, 0.6667, 0.2211], ["Si", 0.8333, 0.1667, 0.2211], ["C", 0.1667, 0.6667, 0.2349], ["C", 0.3333, 0.0, 0.2349], ["C", 0.1667, 0.1667, 0.2349], ["C", 0.3333, 0.5, 0.2349], ["C", 0.5, 0.8333, 0.2349], ["C", 0.5, 0.3333, 0.2349], ["C", 0.6667, 0.6667, 0.2349], ["C", 0.8333, 0.0, 0.2349], ["C", 0.6667, 0.1667, 0.2349], ["C", 0.8333, 0.5, 0.2349], ["C", 0.0, 0.8333, 0.2349], ["C", 0.0, 0.3333, 0.2349], ["H", 0.1667, 0.6667, 0.2584], ["H", 0.3333, 0.0, 0.2584], ["H", 0.1667, 0.1667, 0.2584], ["H", 0.3333, 0.5, 0.2584], ["H", 0.5, 0.8333, 0.2584], ["H", 0.5, 0.3333, 0.2584], ["H", 0.6667, 0.6667, 0.2584], ["H", 0.8333, 0.0, 0.2584], ["H", 0.6667, 0.1667, 0.2584], ["H", 0.8333, 0.5, 0.2584], ["H", 0.0, 0.8333, 0.2584], ["H", 0.0, 0.3333, 0.2584], ["O", 0.8812, 0.7623, 0.7955], ["La", 0.9602, 0.3197, 0.7969], ["O", 0.0634, 0.6573, 0.8286], ["O", 0.6727, 0.3362, 0.9635], ["O", 0.2707, 0.509, 0.8054], ["O", 0.6659, 0.8463, 0.6402], ["Sn", 0.6525, 0.0967, 0.7283], ["O", 0.6176, 0.7551, 0.7875], ["O", 0.3669, 0.0718, 0.9063], ["O", 0.027, 0.9366, 0.8485], ["La", 0.7381, 0.6831, 0.9288], ["O", 0.8204, 0.6619, 0.6386], ["O", 0.4931, 0.4904, 0.6382], ["Sn", 0.1086, 0.0971, 0.7288], ["O", 0.5488, 0.4723, 0.7966], ["O", 0.9784, 0.9846, 0.965], ["O", 0.649, 0.1792, 0.6877], ["O", 0.2482, 0.1938, 0.8049], ["O", 0.7146, 0.8409, 0.8462], ["Sn", 0.6694, 0.3659, 0.7754], ["Sn", 0.463, 0.1331, 0.6665], ["O", 0.328, 0.9776, 0.6935], ["Sn", 0.9908, 0.739, 0.8642], ["Sn", 0.1197, 0.7332, 0.7869], ["La", 0.4261, 0.4154, 0.7326], ["O", 0.6744, 0.1588, 0.9129], ["O", 0.3435, 0.8243, 0.7816], ["La", 0.7397, 0.3603, 0.8611], ["O", 0.3079, 0.3146, 0.9182], ["O", 0.1747, 0.8651, 0.9651], ["O", 0.321, 0.473, 0.6916], ["O", 0.4966, 0.0676, 0.8451], ["O", 0.9999, 0.9931, 0.6365], ["Sn", 0.429, 0.3924, 0.8832], ["O", 0.1966, 0.9385, 0.8035], ["O", 0.4903, 0.5918, 0.9055], ["O", 0.1445, 0.1628, 0.6867], ["O", 0.9989, 0.4961, 0.9642], ["La", 0.1186, 0.6957, 0.931], ["O", 0.7762, 0.2628, 0.7547], ["O", 0.5101, 0.5689, 0.849], ["O", 0.8315, 0.5062, 0.6855], ["O", 0.5078, 0.0139, 0.9628], ["O", 0.7808, 0.6066, 0.8526], ["La", 0.774, 0.7734, 0.742], ["La", 0.1597, 0.5382, 0.861], ["O", 0.99, 0.4951, 0.6379], ["Sn", 0.5545, 0.7584, 0.8761], ["O", 0.9788, 0.9919, 0.7621], ["La", 0.1113, 0.4676, 0.7224], ["Sn", 0.8394, 0.341, 0.6649], ["O", 0.6307, 0.6403, 0.6968], ["O", 0.1571, 0.2951, 0.7442], ["O", 0.659, 0.8292, 0.963], ["O", 0.4931, 0.0082, 0.6379], ["Sn", 0.6943, 0.6737, 0.8204], ["O", 0.4986, 0.5119, 0.9633], ["Sn", 0.5244, 0.2086, 0.9342], ["La", 0.905, 0.0725, 0.8638], ["O", 0.1589, 0.3345, 0.9637], ["Sn", 0.3611, 0.3952, 0.8214], ["O", 0.9978, 0.1592, 0.9084], ["La", 0.4444, 0.7254, 0.6804], ["La", 0.1348, 0.0629, 0.9281], ["O", 0.21, 0.6724, 0.6959], ["Sn", 0.6668, 0.524, 0.6678], ["Sn", 0.3255, 0.4926, 0.9391], ["O", 0.8273, 0.18, 0.6369], ["O", 0.3116, 0.1474, 0.7381], ["O", 0.4656, 0.8521, 0.9092], ["O", 0.3934, 0.6141, 0.7419], ["O", 0.3373, 0.6621, 0.6372], ["O", 0.9477, 0.1104, 0.8131], ["O", 0.6783, 0.4969, 0.7447], ["O", 0.9505, 0.5357, 0.8877], ["O", 0.3346, 0.1736, 0.6372], ["Sn", 0.3823, 0.1152, 0.8172], ["O", 0.9596, 0.9059, 0.707], ["O", 0.1703, 0.8398, 0.6366], ["Sn", 0.3494, 0.9811, 0.7398], ["O", 0.4803, 0.3252, 0.6833], ["O", 0.5944, 0.3835, 0.9043], ["O", 0.4612, 0.2956, 0.8459], ["O", 0.1415, 0.83, 0.7462], ["Sn", 0.41, 0.6846, 0.7819], ["Sn", 0.6435, 0.9754, 0.9361], ["O", 0.8112, 0.1391, 0.9639], ["O", 0.7761, 0.376, 0.8104], ["O", 0.9349, 0.276, 0.6931], ["O", 0.6609, 0.3328, 0.6383], ["O", 0.7236, 0.8928, 0.9044], ["O", 0.4, 0.7686, 0.8544], ["O", 0.9316, 0.3106, 0.8503], ["O", 0.1573, 0.3256, 0.6356], ["O", 0.1895, 0.7906, 0.8809], ["O", 0.2474, 0.3572, 0.8594], ["La", 0.8771, 0.0307, 0.6719], ["O", 0.3551, 0.1737, 0.963], ["Sn", 0.3955, 0.9376, 0.8785], ["Sn", 0.032, 0.9865, 0.8042], ["Sn", 0.297, 0.3232, 0.6632], ["O", 0.9658, 0.8021, 0.9057], ["O", 0.6999, 0.9465, 0.7171], ["O", 0.4967, 0.1661, 0.7806], ["O", 0.3245, 0.657, 0.963], ["La", 0.0731, 0.7688, 0.6803], ["La", 0.9451, 0.3183, 0.9278], ["O", 0.1858, 0.5151, 0.9125], ["O", 0.8576, 0.6631, 0.9655], ["O", 0.0582, 0.5404, 0.7698]]}, "structure_after_r2scan": {"lattice_angstrom": [[9.228, 5.328, 0.0], [-9.228, 5.328, 0.0], [0.0, 0.0, 45.552]], "sites_fractional": [["Si", 0.9996, 0.4994, 0.6029], ["Si", 0.167, 0.8338, 0.6021], ["Si", 0.0014, 0.9984, 0.6015], ["Si", 0.1643, 0.3329, 0.6007], ["Si", 0.3336, 0.6672, 0.6028], ["Si", 0.3308, 0.1657, 0.6003], ["Si", 0.4984, 0.5007, 0.6018], ["Si", 0.6659, 0.8363, 0.6048], ["Si", 0.4981, 0.0005, 0.6021], ["Si", 0.6657, 0.334, 0.6011], ["Si", 0.8318, 0.6674, 0.603], ["Si", 0.8332, 0.1683, 0.6018], ["C", 0.1647, 0.6645, 0.5882], ["C", 0.332, 0.0, 0.5873], ["C", 0.1655, 0.1658, 0.587], ["C", 0.3321, 0.499, 0.5876], ["C", 0.4992, 0.8342, 0.5884], ["C", 0.4988, 0.3334, 0.5877], ["C", 0.6646, 0.6677, 0.5889], ["C", 0.8318, 0.9998, 0.5885], ["C", 0.6652, 0.1667, 0.5879], ["C", 0.832, 0.5001, 0.5882], ["C", 0.9973, 0.8295, 0.5875], ["C", 0.9981, 0.3332, 0.5875], ["Si", 0.1665, 0.6664, 0.547], ["Si", 0.3334, 0.0001, 0.5464], ["Si", 0.1667, 0.1668, 0.5462], ["Si", 0.3337, 0.5006, 0.5465], ["Si", 0.5007, 0.8339, 0.5471], ["Si", 0.5002, 0.3338, 0.5463], ["Si", 0.6667, 0.6676, 0.5472], ["Si", 0.833, 0.0001, 0.5471], ["Si", 0.6668, 0.1669, 0.5466], ["Si", 0.8339, 0.5008, 0.5468], ["Si", 0.9996, 0.8325, 0.5466], ["Si", 1.0, 0.3338, 0.5465], ["C", 0.1667, 0.5, 0.5326], ["C", 0.3333, 0.8333, 0.5326], ["C", 0.1667, 1.0, 0.5326], ["C", 0.3333, 0.3333, 0.5326], ["C", 0.5, 0.6667, 0.5326], ["C", 0.5, 0.1667, 0.5326], ["C", 0.6667, 0.5, 0.5326], ["C", 0.8333, 0.8333, 0.5326], ["C", 0.6667, 1.0, 0.5326], ["C", 0.8333, 0.3333, 0.5326], ["C", 0.0, 0.6667, 0.5326], ["C", 0.0, 0.1667, 0.5326], ["Si", 0.1667, 0.5, 0.4911], ["Si", 0.3333, 0.8333, 0.4911], ["Si", 0.1667, 1.0, 0.4911], ["Si", 0.3333, 0.3333, 0.4911], ["Si", 0.5, 0.6667, 0.4911], ["Si", 0.5, 0.1667, 0.4911], ["Si", 0.6667, 0.5, 0.4911], ["Si", 0.8333, 0.8333, 0.4911], ["Si", 0.6667, 1.0, 0.4911], ["Si", 0.8333, 0.3333, 0.4911], ["Si", 0.0, 0.6667, 0.4911], ["Si", 0.0, 0.1667, 0.4911], ["C", 0.1667, 0.6667, 0.4772], ["C", 0.3333, 0.0, 0.4772], ["C", 0.1667, 0.1667, 0.4772], ["C", 0.3333, 0.5, 0.4772], ["C", 0.5, 0.8333, 0.4772], ["C", 0.5, 0.3333, 0.4772], ["C", 0.6667, 0.6667, 0.4772], ["C", 0.8333, 0.0, 0.4772], ["C", 0.6667, 0.1667, 0.4772], ["C", 0.8333, 0.5, 0.4772], ["C", 0.0, 0.8333, 0.4772], ["C", 0.0, 0.3333, 0.4772], ["Si", 0.1667, 0.6667, 0.4358], ["Si", 0.3333, 0.0, 0.4358], ["Si", 0.1667, 0.1667, 0.4358], ["Si", 0.3333, 0.5, 0.4358], ["Si", 0.5, 0.8333, 0.4358], ["Si", 0.5, 0.3333, 0.4358], ["Si", 0.6667, 0.6667, 0.4358], ["Si", 0.8333, 0.0, 0.4358], ["Si", 0.6667, 0.1667, 0.4358], ["Si", 0.8333, 0.5, 0.4358], ["Si", 0.0, 0.8333, 0.4358], ["Si", 0.0, 0.3333, 0.4358], ["C", 1.0, 0.5, 0.4221], ["C", 0.1667, 0.8333, 0.4221], ["C", 0.0, 0.0, 0.4221], ["C", 0.1667, 0.3333, 0.4221], ["C", 0.3333, 0.6667, 0.4221], ["C", 0.3333, 0.1667, 0.4221], ["C", 0.5, 0.5, 0.4221], ["C", 0.6667, 0.8333, 0.4221], ["C", 0.5, 1.0, 0.4221], ["C", 0.6667, 0.3333, 0.4221], ["C", 0.8333, 0.6667, 0.4221], ["C", 0.8333, 0.1667, 0.4221], ["Si", 1.0, 0.5, 0.3805], ["Si", 0.1667, 0.8333, 0.3805], ["Si", 0.0, 0.0, 0.3805], ["Si", 0.1667, 0.3333, 0.3805], ["Si", 0.3333, 0.6667, 0.3805], ["Si", 0.3333, 0.1667, 0.3805], ["Si", 0.5, 0.5, 0.3805], ["Si", 0.6667, 0.8333, 0.3805], ["Si", 0.5, 1.0, 0.3805], ["Si", 0.6667, 0.3333, 0.3805], ["Si", 0.8333, 0.6667, 0.3805], ["Si", 0.8333, 0.1667, 0.3805], ["C", 0.1667, 0.6667, 0.3667], ["C", 0.3333, 0.0, 0.3667], ["C", 0.1667, 0.1667, 0.3667], ["C", 0.3333, 0.5, 0.3667], ["C", 0.5, 0.8333, 0.3667], ["C", 0.5, 0.3333, 0.3667], ["C", 0.6667, 0.6667, 0.3667], ["C", 0.8333, 0.0, 0.3667], ["C", 0.6667, 0.1667, 0.3667], ["C", 0.8333, 0.5, 0.3667], ["C", 0.0, 0.8333, 0.3667], ["C", 0.0, 0.3333, 0.3667], ["H", 0.1667, 0.6667, 0.3432], ["H", 0.3333, 0.0, 0.3432], ["H", 0.1667, 0.1667, 0.3432], ["H", 0.3333, 0.5, 0.3432], ["H", 0.5, 0.8333, 0.3432], ["H", 0.5, 0.3333, 0.3432], ["H", 0.6667, 0.6667, 0.3432], ["H", 0.8333, 0.0, 0.3432], ["H", 0.6667, 0.1667, 0.3432], ["H", 0.8333, 0.5, 0.3432], ["H", 0.0, 0.8333, 0.3432], ["H", 0.0, 0.3333, 0.3432], ["Si", 0.0006, 0.4999, 0.9993], ["Si", 0.1692, 0.8409, 0.0], ["Si", 0.9974, 0.9969, 0.9998], ["Si", 0.1658, 0.3321, 0.9996], ["Si", 0.3331, 0.6659, 0.999], ["Si", 0.34, 0.1693, 0.999], ["Si", 0.5021, 0.5021, 0.9995], ["Si", 0.6674, 0.8325, 0.9993], ["Si", 0.5017, 0.0027, 0.9993], ["Si", 0.6699, 0.3351, 0.9995], ["Si", 0.8397, 0.6668, 0.0007], ["Si", 0.83, 0.1607, 0.9997], ["C", 0.167, 0.6683, 0.0131], ["C", 0.3369, 0.0026, 0.0141], ["C", 0.1682, 0.1653, 0.0128], ["C", 0.3329, 0.4991, 0.0137], ["C", 0.4996, 0.8332, 0.0129], ["C", 0.5025, 0.3355, 0.0136], ["C", 0.6689, 0.6668, 0.0134], ["C", 0.8312, 0.9971, 0.0144], ["C", 0.6667, 0.1665, 0.0139], ["C", 0.8346, 0.4978, 0.0144], ["C", 0.001, 0.8336, 0.0151], ["C", 0.9977, 0.3299, 0.0132], ["Si", 0.167, 0.6675, 0.0546], ["Si", 0.3346, 0.001, 0.0551], ["Si", 0.1676, 0.1667, 0.0545], ["Si", 0.3336, 0.5001, 0.0549], ["Si", 0.5001, 0.8338, 0.0546], ["Si", 0.5008, 0.3341, 0.0548], ["Si", 0.6675, 0.6672, 0.0548], ["Si", 0.8331, 0.9996, 0.0552], ["Si", 0.667, 0.1671, 0.055], ["Si", 0.8338, 0.4997, 0.0552], ["Si", 0.0006, 0.8339, 0.0555], ["Si", 0.9995, 0.3328, 0.0547], ["C", 0.1667, 0.5, 0.069], ["C", 0.3333, 0.8333, 0.069], ["C", 0.1667, 1.0, 0.069], ["C", 0.3333, 0.3333, 0.069], ["C", 0.5, 0.6667, 0.069], ["C", 0.5, 0.1667, 0.069], ["C", 0.6667, 0.5, 0.069], ["C", 0.8333, 0.8333, 0.069], ["C", 0.6667, 1.0, 0.069], ["C", 0.8333, 0.3333, 0.069], ["C", 0.0, 0.6667, 0.069], ["C", 0.0, 0.1667, 0.069], ["Si", 0.1667, 0.5, 0.1105], ["Si", 0.3333, 0.8333, 0.1105], ["Si", 0.1667, 1.0, 0.1105], ["Si", 0.3333, 0.3333, 0.1105], ["Si", 0.5, 0.6667, 0.1105], ["Si", 0.5, 0.1667, 0.1105], ["Si", 0.6667, 0.5, 0.1105], ["Si", 0.8333, 0.8333, 0.1105], ["Si", 0.6667, 1.0, 0.1105], ["Si", 0.8333, 0.3333, 0.1105], ["Si", 0.0, 0.6667, 0.1105], ["Si", 0.0, 0.1667, 0.1105], ["C", 0.1667, 0.6667, 0.1244], ["C", 0.3333, 0.0, 0.1244], ["C", 0.1667, 0.1667, 0.1244], ["C", 0.3333, 0.5, 0.1244], ["C", 0.5, 0.8333, 0.1244], ["C", 0.5, 0.3333, 0.1244], ["C", 0.6667, 0.6667, 0.1244], ["C", 0.8333, 0.0, 0.1244], ["C", 0.6667, 0.1667, 0.1244], ["C", 0.8333, 0.5, 0.1244], ["C", 0.0, 0.8333, 0.1244], ["C", 0.0, 0.3333, 0.1244], ["Si", 0.1667, 0.6667, 0.1658], ["Si", 0.3333, 0.0, 0.1658], ["Si", 0.1667, 0.1667, 0.1658], ["Si", 0.3333, 0.5, 0.1658], ["Si", 0.5, 0.8333, 0.1658], ["Si", 0.5, 0.3333, 0.1658], ["Si", 0.6667, 0.6667, 0.1658], ["Si", 0.8333, 0.0, 0.1658], ["Si", 0.6667, 0.1667, 0.1658], ["Si", 0.8333, 0.5, 0.1658], ["Si", 0.0, 0.8333, 0.1658], ["Si", 0.0, 0.3333, 0.1658], ["C", 1.0, 0.5, 0.1795], ["C", 0.1667, 0.8333, 0.1795], ["C", 0.0, 0.0, 0.1795], ["C", 0.1667, 0.3333, 0.1795], ["C", 0.3333, 0.6667, 0.1795], ["C", 0.3333, 0.1667, 0.1795], ["C", 0.5, 0.5, 0.1795], ["C", 0.6667, 0.8333, 0.1795], ["C", 0.5, 1.0, 0.1795], ["C", 0.6667, 0.3333, 0.1795], ["C", 0.8333, 0.6667, 0.1795], ["C", 0.8333, 0.1667, 0.1795], ["Si", 1.0, 0.5, 0.2211], ["Si", 0.1667, 0.8333, 0.2211], ["Si", 0.0, 0.0, 0.2211], ["Si", 0.1667, 0.3333, 0.2211], ["Si", 0.3333, 0.6667, 0.2211], ["Si", 0.3333, 0.1667, 0.2211], ["Si", 0.5, 0.5, 0.2211], ["Si", 0.6667, 0.8333, 0.2211], ["Si", 0.5, 1.0, 0.2211], ["Si", 0.6667, 0.3333, 0.2211], ["Si", 0.8333, 0.6667, 0.2211], ["Si", 0.8333, 0.1667, 0.2211], ["C", 0.1667, 0.6667, 0.2349], ["C", 0.3333, 0.0, 0.2349], ["C", 0.1667, 0.1667, 0.2349], ["C", 0.3333, 0.5, 0.2349], ["C", 0.5, 0.8333, 0.2349], ["C", 0.5, 0.3333, 0.2349], ["C", 0.6667, 0.6667, 0.2349], ["C", 0.8333, 0.0, 0.2349], ["C", 0.6667, 0.1667, 0.2349], ["C", 0.8333, 0.5, 0.2349], ["C", 0.0, 0.8333, 0.2349], ["C", 0.0, 0.3333, 0.2349], ["H", 0.1667, 0.6667, 0.2584], ["H", 0.3333, 0.0, 0.2584], ["H", 0.1667, 0.1667, 0.2584], ["H", 0.3333, 0.5, 0.2584], ["H", 0.5, 0.8333, 0.2584], ["H", 0.5, 0.3333, 0.2584], ["H", 0.6667, 0.6667, 0.2584], ["H", 0.8333, 0.0, 0.2584], ["H", 0.6667, 0.1667, 0.2584], ["H", 0.8333, 0.5, 0.2584], ["H", 0.0, 0.8333, 0.2584], ["H", 0.0, 0.3333, 0.2584], ["O", 0.8877, 0.7645, 0.796], ["La", 0.9689, 0.3208, 0.7976], ["O", 0.069, 0.6526, 0.8286], ["O", 0.6739, 0.3361, 0.9638], ["O", 0.2796, 0.5031, 0.8061], ["O", 0.6676, 0.8431, 0.6403], ["Sn", 0.7041, 0.1242, 0.7234], ["O", 0.6238, 0.7482, 0.7875], ["O", 0.3717, 0.0697, 0.9067], ["O", 0.0351, 0.9367, 0.8489], ["La", 0.7464, 0.6832, 0.9279], ["O", 0.8234, 0.6614, 0.6389], ["O", 0.4943, 0.4898, 0.6383], ["Sn", 0.1241, 0.0928, 0.7285], ["O", 0.5595, 0.4683, 0.7979], ["O", 0.9827, 0.9856, 0.965], ["O", 0.6409, 0.1793, 0.686], ["O", 0.2597, 0.1897, 0.8049], ["O", 0.7204, 0.8394, 0.8464], ["Sn", 0.6776, 0.3675, 0.7764], ["Sn", 0.454, 0.1251, 0.6655], ["O", 0.3234, 0.9717, 0.6925], ["Sn", 0.0003, 0.7399, 0.8639], ["Sn", 0.1426, 0.737, 0.7875], ["La", 0.4383, 0.415, 0.7321], ["O", 0.6784, 0.1584, 0.9134], ["O", 0.3614, 0.8218, 0.7874], ["La", 0.7483, 0.3611, 0.8616], ["O", 0.3149, 0.3133, 0.9186], ["O", 0.1748, 0.8626, 0.965], ["O", 0.3262, 0.4717, 0.6916], ["O", 0.5105, 0.0699, 0.8463], ["O", 0.0062, 0.9914, 0.6362], ["Sn", 0.4358, 0.3915, 0.8835], ["O", 0.2067, 0.9338, 0.8067], ["O", 0.4955, 0.5907, 0.9058], ["O", 0.1428, 0.1652, 0.6869], ["O", 0.0022, 0.4974, 0.9638], ["La", 0.134, 0.6977, 0.9307], ["O", 0.7881, 0.2681, 0.7558], ["O", 0.5179, 0.5669, 0.8496], ["O", 0.8304, 0.4978, 0.6857], ["O", 0.5109, 0.0144, 0.9629], ["O", 0.7893, 0.6086, 0.8535], ["La", 0.7837, 0.7731, 0.7427], ["La", 0.1683, 0.5376, 0.8609], ["O", 0.9894, 0.4892, 0.6386], ["Sn", 0.5606, 0.7557, 0.8762], ["O", 0.995, 0.9879, 0.7618], ["La", 0.1221, 0.4614, 0.7228], ["Sn", 0.8328, 0.3324, 0.6643], ["O", 0.6396, 0.6392, 0.6964], ["O", 0.167, 0.2897, 0.7443], ["O", 0.6615, 0.829, 0.9631], ["O", 0.4947, 0.0066, 0.6376], ["Sn", 0.7026, 0.673, 0.8208], ["O", 0.5018, 0.5117, 0.9637], ["Sn", 0.528, 0.2075, 0.9345], ["La", 0.9128, 0.0709, 0.8634], ["O", 0.1632, 0.3354, 0.9637], ["Sn", 0.3692, 0.3894, 0.8219], ["O", 0.0017, 0.1555, 0.9086], ["La", 0.4512, 0.7231, 0.6805], ["La", 0.1398, 0.0606, 0.928], ["O", 0.2145, 0.6652, 0.6964], ["Sn", 0.6682, 0.5185, 0.667], ["Sn", 0.3316, 0.4913, 0.9393], ["O", 0.8317, 0.1755, 0.6378], ["O", 0.3294, 0.1513, 0.737], ["O", 0.4677, 0.8505, 0.9104], ["O", 0.3998, 0.6119, 0.7417], ["O", 0.3381, 0.6613, 0.6375], ["O", 0.9617, 0.1125, 0.8126], ["O", 0.6889, 0.4998, 0.7457], ["O", 0.9597, 0.5353, 0.8885], ["O", 0.3318, 0.1715, 0.6369], ["Sn", 0.3941, 0.112, 0.8176], ["O", 0.972, 0.8996, 0.7071], ["O", 0.1722, 0.8384, 0.6368], ["Sn", 0.3789, 0.9902, 0.738], ["O", 0.4801, 0.3217, 0.6828], ["O", 0.6003, 0.3829, 0.905], ["O", 0.4671, 0.2908, 0.847], ["O", 0.1715, 0.8408, 0.7479], ["Sn", 0.4168, 0.6777, 0.7821], ["Sn", 0.6471, 0.9747, 0.9362], ["O", 0.8145, 0.14, 0.964], ["O", 0.7865, 0.3785, 0.8111], ["O", 0.9009, 0.252, 0.6981], ["O", 0.6621, 0.334, 0.6379], ["O", 0.7272, 0.8933, 0.9044], ["O", 0.4076, 0.7684, 0.8552], ["O", 0.9377, 0.3073, 0.8515], ["O", 0.158, 0.3263, 0.636], ["O", 0.1978, 0.7911, 0.8805], ["O", 0.2545, 0.3539, 0.8597], ["La", 0.8793, 0.0133, 0.6717], ["O", 0.357, 0.1724, 0.9632], ["Sn", 0.4038, 0.9377, 0.8789], ["Sn", 0.0452, 0.987, 0.8043], ["Sn", 0.2986, 0.3218, 0.6629], ["O", 0.9758, 0.803, 0.9059], ["O", 0.7087, 0.9432, 0.7161], ["O", 0.5091, 0.1672, 0.7815], ["O", 0.3278, 0.656, 0.9632], ["La", 0.0759, 0.757, 0.6803], ["La", 0.95, 0.3166, 0.9272], ["O", 0.1928, 0.5132, 0.9125], ["O", 0.8539, 0.662, 0.9658], ["O", 0.0813, 0.5438, 0.7698]]}, "definitions": "The barrier for holes is the channel's valence edge less the insulator's, and that for electrons is the insulator's conduction edge less the channel's. By our own rule, the glass's valence edge passes over one filled level for every 20 anions, which in oxides usually puts it 0.2 to 0.7 eV under the highest, and with nitrogen can put it further. Its conduction edge passes over up to as many empty levels that are spread over fewer than ten atoms.", "run_times": ["r²SCAN and HSE06 on the channel's crystal (8 atoms): 8 s on 16 vCPUs (Intel Xeon).", "melt, quench and vibrations of the glass with PET-MAD, 6 runs (98 atoms): 1,470 to 5,160 s each on 4 vCPUs (AMD EPYC).", "r²SCAN relaxation of the glass in the DFT code, 6 runs (98 atoms): 181 to 805 s each on 16 vCPUs (AMD EPYC, Intel Xeon).", "levels of the glass in the DFT code, once with HSE06 and twice with dielectric-dependent PBE0, 6 runs (98 atoms): 335 to 535 s each on 16 vCPUs (AMD EPYC, Intel Xeon).", "melt and quench of the insulator on the channel with PET-MAD, 10 runs (278 atoms): 742 to 1,832 s each on 16 vCPUs (AMD EPYC, Intel Xeon).", "r²SCAN relaxation of the stack in the DFT code, 10 runs (374 atoms): 256 to 537 s each on 16 vCPUs (Intel Xeon)."]}